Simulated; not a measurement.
{"material": "amorphous Ga₂O₃", "defect": "Te in place of Ga", "method": "These results are calculated by density functional theory, in the hybrid HSE06 unless a key names another functional. The film is modelled by 6 periodic cells, with no surface, which were chosen from 8 for a low energy and a wide gap. First the learned potential PET-MAD-S 1.6 quenched them from the melt at about 50 K/ps, with springs to keep hot anions from pairing. r²SCAN then aged each by keeping whichever of over 100 local disturbances lowered it, and r²SCAN+rVV10 relaxed it to zero stress. Plain r²SCAN then relaxed its atoms once more. Each site is a random Ga atom of a cell. The film only relaxes about the defect, and isn't melted or annealed with it, so an impurity that was there during growth may be bonded otherwise. Our plane-wave PAW DFT code relaxed each charge at fixed volume and spin, first in r²SCAN (500 eV) from distorted starts and from the neighbouring charges' structures, and then in HSE06 (450 eV) from the best of those, at the k-point (¼, ¼, ¼), with Γ too for the band edges. Spin–orbit coupling and zero-point motion are left out. Charged cells have Kumagai and Oba's correction, and vertical levels that of Gake et al., both in our own code, with the film's dielectric constants from perturbation theory in r²SCAN, at Γ in one to three of its cells.", "known_error": "In our tests, mostly on vacancies, H and main-group guests in oxides and nitrides, a site's thermodynamic level in HSE06 moved by 0.05 eV in VASP at the same structures (root mean square), by 0.2 in a cell four times as large, and by 0.2 with 60% more starts, which moved a mean of six sites by 0.1. Most hardly moved, and a few by 1 eV or more. Those starts moved HSE06's vertical levels by 0.4 eV, and formation energies in both HSE06 and r²SCAN by 0.2, apart from two sites in Si₃N₄. Where we compared them, HSE06's gaps of such cells lay from about 1.5 eV under measured ones (SiO₂ and AlN) to about 1 over (Nb₂O₅), so whether a level near an edge is in a real film's gap isn't settled.", "check_against_measurements": "In HSE06, eleven vertical levels in amorphous oxides were 0.9 eV from measured absorption, photoemission and detrapping energies (root mean square), which misses our bar of 0.6, though an absorption also has the attraction that these leave out. The error in a change was 1.2 eV, against 2.1 for predicting none. HSE06's thermodynamic levels in two silicate glasses failed against redox potentials in melts: under 80% of pairs were in order, and changes were worse than predicting none. A melt compensates each charge and these cells don't, and the errors follow the defect's charge, by about 1 eV for each unit.", "definitions": "A level is the Fermi level at which two relaxed charges are equal in energy, whatever barrier lies between them. A vertical level keeps the atoms of its first charge, and has no attraction between electron and hole. Each method's edges are its own highest filled and lowest empty levels of the same cell with nothing added. They can be tail states, and they and the film's own traps can lie on the miscoordinated atoms that a fast quench leaves. U is the level at which a charge gains an electron less that at which it loses one. It is given only at sites where every carrier is on or beside the defect, and the spin on the Te changes in both steps with no bond between anions made or broken, so its mean needn't be the difference of the mean levels. A carrier counts as spread if under about half of it lies in a sphere of 15 atoms' volume. So small a cell can't hold a shallow, hydrogen-like state. A state with no unpaired electron is spin-restricted. Each method has its own state of each charge, which is the lowest that it found, except that one with a spread carrier has to be 0.7 eV lower to count, and one with a carrier trapped elsewhere 0.5 eV. Charges that weren't tried can be lower, as the film itself can trap further carriers. A bond is any contact within 0.45 Å of the covalent radii's sum that no third atom bridges at over 80°. Formation energies have the Fermi level at the method's own valence edge, and exchange atoms with trigonal Te and α-Ga. They leave out what the glass itself gained, where undoing the defect shows a gain. If the Te held all the change, its formal valence would be the charge plus 3. An atom's spin or share is that in its Voronoi cell.", "charges_tried": ["+3", "+2", "+1", "0"], "site": "4 of 6", "place_angstrom": [9.15, 9.82, 6.56], "bonds_of_the_Ga_that_was_there_in_r2scan": "O at 1.86, O at 1.86, O at 1.89, O at 1.91 Å", "the_host_cells_atoms_by_number_of_bonds_in_r2scan": {"Ga": {"4": 15, "5": 23, "6": 4}, "O": {"3": 53, "4": 10}}, "structure_before_relaxing_made_from_the_r2scan_host": {"lattice_angstrom": [[10.569, -0.073, -0.268], [-0.071, 10.594, 0.08], [-0.266, 0.076, 10.57]], "positions_angstrom": {"Ga1": [5.75, 8.42, 4.75], "Ga2": [0.6, 3.63, 4.98], "Ga3": [1.84, 9.27, 3.07], "Ga4": [3.6, 7.51, 6.93], "Ga5": [6.19, 9.57, 7.2], "Ga6": [1.08, 9.78, 0.24], "Ga7": [9.38, 9.26, 2.07], "Ga8": [5.06, 2.81, 3.34], "Ga9": [3.12, 1.49, 0.92], "Ga10": [7.86, 6.61, 6.37], "Ga11": [5.91, 2.19, 6.37], "Ga12": [7.28, 0.48, 4.23], "Ga13": [10.01, 6.97, 4.43], "Ga14": [1.47, 3.83, 9.96], "Ga15": [7.93, 7.07, 0.19], "Ga16": [7.8, 3.69, 4.24], "Ga17": [5.35, 0.47, 9.79], "Ga18": [3.54, 5.74, 9.87], "Ga19": [9.54, 4.31, 1.7], "Ga20": [6.12, 4.52, 1.06], "Ga21": [9.98, 2.07, 9.99], "Ga22": [0.94, 1.61, 7.55], "Ga23": [0.95, 8.21, 8.66], "Ga24": [3.84, 2.69, 8.31], "Ga25": [8.58, 10.05, 9.67], "Ga26": [7.16, 2.46, 9.34], "Ga27": [0.76, 6.53, 0.89], "Ga28": [4.34, 7.13, 2.34], "Ga29": [9.33, 5.62, 9.03], "Ga30": [4.71, 10.16, 2.38], "Ga31": [2.49, 4.43, 2.23], "Ga32": [7.83, 1.65, 1.48], "Ga33": [2.11, 6.01, 4.49], "Ga34": [7.45, 6.41, 3.06], "Ga35": [10.12, 1.03, 3.78], "Ga36": [4.97, 4.96, 5.73], "Ga37": [6.31, 5.44, 8.51], "Ga38": [8.95, 3.47, 7.28], "Ga39": [2.84, 1.27, 5.24], "Ga40": [1.12, 9.18, 5.79], "Ga41": [4.0, 8.6, 9.93], "O42": [0.43, -0.04, 6.88], "O43": [8.92, 7.64, 2.99], "O44": [-0.41, 0.32, 0.46], "O45": [7.54, 6.81, 8.97], "O46": [5.89, 4.25, 4.35], "O47": [6.12, 6.02, 6.78], "O48": [4.56, 4.07, 2.01], "O49": [2.29, 5.37, 0.38], "O50": [9.59, 3.0, 3.75], "O51": [5.73, 6.98, 3.63], "O52": [3.86, 1.63, 9.93], "O53": [7.19, 0.71, 10.33], "O54": [4.38, 1.34, 2.3], "O55": [2.17, 10.56, 1.52], "O56": [2.04, 2.95, 1.13], "O57": [0.43, 5.53, 5.16], "O58": [4.7, 8.76, 6.19], "O59": [2.31, 4.08, 4.12], "O60": [7.86, 4.58, 2.51], "O61": [4.3, 7.1, 0.54], "O62": [6.68, 6.37, 1.3], "O63": [6.91, 2.1, 3.29], "O64": [10.26, 9.3, 9.02], "O65": [3.53, 6.12, 5.72], "O66": [3.68, 8.76, 2.95], "O67": [2.22, 9.07, 9.74], "O68": [0.75, 8.31, 1.51], "O69": [6.37, 0.44, 5.93], "O70": [5.17, 9.58, 8.74], "O71": [8.52, 0.3, 2.54], "O72": [7.92, 9.82, 7.95], "O73": [8.43, 8.77, 0.51], "O74": [5.74, 1.76, 8.3], "O75": [0.14, 10.06, 3.44], "O76": [9.33, 5.82, 0.39], "O77": [2.75, 1.69, 7.1], "O78": [1.07, 1.89, 9.39], "O79": [8.8, 1.91, 8.52], "O80": [5.22, 4.94, 9.88], "O81": [4.89, 3.67, 7.04], "O82": [0.3, 6.75, 9.53], "O83": [6.77, 2.88, 0.52], "O84": [4.49, 2.01, 4.93], "O85": [3.97, 7.07, 8.64], "O86": [7.25, 8.35, 5.93], "O87": [0.05, 3.09, 6.8], "O88": [1.87, 8.08, 7.09], "O89": [2.86, 4.19, 8.85], "O90": [5.04, 9.78, 0.63], "O91": [2.44, 10.11, 4.85], "O92": [8.91, 0.4, 5.08], "O93": [0.57, 5.19, 2.26], "O94": [6.11, 9.78, 3.55], "O95": [9.38, 2.64, 0.97], "O96": [9.92, 8.24, 5.85], "O97": [7.6, 4.12, 8.68], "O98": [9.11, 5.48, 7.18], "O99": [8.26, 5.86, 4.7], "O100": [1.15, 1.82, 4.69], "O101": [10.25, 3.99, 9.39], "O102": [7.62, 3.04, 6.01], "O103": [1.25, 7.81, 4.33], "O104": [2.91, 6.18, 2.83], "Te105": [9.15, 9.82, 6.56]}}, "gap_in_hse06_ev": 3.67, "gap_in_r2scan_ev": 2.52, "levels": [{"charges": "+3/+2", "above_valence_edge_in_hse06_ev": 2.23, "below_conduction_edge_in_hse06_ev": 1.44, "above_valence_edge_in_r2scan_ev": 1.33}, {"charges": "+2/+1", "above_valence_edge_in_hse06_ev": 1.54, "below_conduction_edge_in_hse06_ev": 2.13, "above_valence_edge_in_r2scan_ev": 0.74}, {"charges": "+1/0", "above_valence_edge_in_hse06_ev": 4.11, "below_conduction_edge_in_hse06_ev": -0.44, "above_valence_edge_in_r2scan_ev": 3.22, "notes_on_hse06": ["Here it lies above the conduction edge, so charge 0 is at best metastable."]}, {"charges": "+3/+1", "above_valence_edge_in_hse06_ev": 1.89, "below_conduction_edge_in_hse06_ev": 1.78, "above_valence_edge_in_r2scan_ev": 1.04}], "vertical_levels": [{"from_charge": "+2", "to_charge": "+3", "above_valence_edge_in_hse06_ev": 0.47, "below_conduction_edge_in_hse06_ev": 3.21}, {"from_charge": "+2", "to_charge": "+1", "above_valence_edge_in_hse06_ev": 3.01, "below_conduction_edge_in_hse06_ev": 0.66}, {"from_charge": "+1", "to_charge": "+2", "above_valence_edge_in_hse06_ev": 0.06, "below_conduction_edge_in_hse06_ev": 3.61}, {"from_charge": "0", "to_charge": "+1", "above_valence_edge_in_hse06_ev": 2.27, "below_conduction_edge_in_hse06_ev": 1.41}], "u_by_charge_in_hse06_ev": {"+2": -0.69, "+1": 2.57}, "states_in_hse06": [{"charge": "+3", "unpaired_electrons": 0, "lowest_of_the_charges_tried_at_fermi_levels": "below 1.89 eV", "formation_energy_in_r2scan_ev": -0.56, "correction_included_in_hse06_ev": 1.56, "bonds_of_the_added_Te": "O at 1.87, O at 1.90, O at 1.90, O at 1.94, O at 1.95, O at 1.98 Å", "unpaired_electrons_tried_in_either_method": [0], "starts": {"HSE06": 1, "r²SCAN": 12}, "largest_force_ev_per_angstrom": 0.014, "relaxed_positions_of_atoms_that_moved_over_0.15_angstrom": {"Ga1": [5.11, 8.56, 4.45], "Ga6": [1.26, 9.84, 0.34], "Ga7": [9.25, 9.24, 2.23], "Ga9": [3.27, 1.55, 0.93], "Ga13": [10.18, 6.56, 3.73], "Ga15": [7.6, 7.22, 0.18], "Ga19": [9.42, 4.45, 1.27], "Ga22": [0.88, 1.77, 7.57], "Ga25": [8.36, 10.11, 9.8], "Ga26": [7.1, 2.66, 9.32], "Ga27": [1.28, 6.62, 1.1], "Ga28": [4.49, 7.02, 2.21], "Ga29": [9.56, 5.71, 9.14], "Ga30": [4.81, 10.16, 2.22], "Ga31": [2.8, 4.3, 2.24], "Ga33": [2.21, 5.88, 4.47], "Ga34": [7.33, 6.39, 3.16], "Ga37": [6.3, 5.7, 8.57], "Ga38": [8.84, 3.58, 7.27], "Ga40": [1.2, 8.93, 5.61], "Ga41": [3.91, 8.67, 9.79], "O42": [0.29, 0.05, 7.13], "O44": [-0.26, 0.17, 0.03], "O45": [6.84, 7.38, 9.04], "O49": [2.41, 5.23, 0.53], "O50": [9.56, 2.88, 3.86], "O51": [5.64, 6.94, 3.78], "O54": [4.59, 1.34, 2.2], "O55": [2.37, 10.59, 1.58], "O61": [3.94, 7.24, 0.49], "O62": [6.39, 6.53, 1.45], "O64": [9.73, 8.59, 8.24], "O66": [3.84, 8.73, 2.99], "O67": [2.06, 9.27, 9.56], "O68": [1.03, 8.38, 1.52], "O70": [5.01, 9.71, 8.6], "O72": [7.87, 10.27, 8.0], "O76": [8.75, 5.76, 0.07], "O78": [1.03, 2.05, 9.4], "O79": [8.78, 2.16, 8.62], "O82": [0.49, 6.81, 9.8], "O86": [7.61, 8.45, 6.32], "O87": [-0.02, 3.22, 6.86], "O92": [8.89, 0.22, 5.18], "O93": [0.13, 5.67, 2.31], "O96": [10.01, 8.42, 5.55], "O97": [7.47, 4.28, 8.54], "O98": [9.2, 5.62, 7.34], "O100": [1.11, 1.76, 4.85], "O101": [10.28, 4.15, 9.9], "O103": [1.31, 7.7, 4.15], "Te105": [9.16, 9.6, 6.73]}}, {"charge": "+2", "unpaired_electrons": 1, "carriers": "on or beside the defect", "formation_energy_in_r2scan_ev": 0.77, "correction_included_in_hse06_ev": 0.8, "bonds_of_the_added_Te": "O at 1.92, O at 1.95, O at 2.02, O at 2.08, O at 2.08, O at 2.13 Å", "atoms_with_most_spin": [{"atom": "Te105", "spin": 0.27}, {"atom": "O72", "spin": 0.19, "from_the_added_atom_angstrom": 2.1, "bonds": "Ga at 1.80, Ga at 1.92, Te at 2.13 Å"}, {"atom": "O92", "spin": 0.17, "from_the_added_atom_angstrom": 2.1, "bonds": "Ga at 1.86, Ga at 1.91, Te at 2.08 Å"}, {"atom": "O42", "spin": 0.13, "from_the_added_atom_angstrom": 2.1, "bonds": "Ga at 1.89, Ga at 2.00, Te at 2.08 Å"}], "unpaired_electrons_tried_in_either_method": [1], "starts": {"HSE06": 1, "r²SCAN": 12}, "largest_force_ev_per_angstrom": 0.02, "relaxed_positions_of_atoms_that_moved_over_0.15_angstrom": {"Ga1": [5.1, 8.56, 4.43], "Ga6": [1.22, 9.81, 0.4], "Ga7": [9.25, 9.21, 2.25], "Ga10": [7.84, 6.64, 6.55], "Ga15": [7.7, 7.05, 0.22], "Ga19": [9.5, 4.38, 1.47], "Ga20": [5.96, 4.51, 1.01], "Ga25": [8.26, 10.07, 9.93], "Ga27": [1.31, 6.56, 1.08], "Ga28": [4.44, 6.97, 2.22], "Ga29": [9.59, 5.67, 9.17], "Ga30": [4.74, 10.17, 2.22], "Ga34": [7.39, 6.35, 3.22], "Ga41": [3.87, 8.66, 9.82], "O44": [-0.32, 0.12, 0.1], "O45": [6.98, 7.13, 9.05], "O49": [2.45, 5.18, 0.39], "O50": [9.63, 2.85, 3.82], "O53": [7.08, 0.8, 10.47], "O54": [4.55, 1.37, 2.21], "O55": [2.37, 10.56, 1.6], "O60": [8.08, 4.65, 2.66], "O61": [4.07, 7.18, 0.46], "O62": [6.48, 6.3, 1.44], "O64": [9.75, 8.67, 8.31], "O66": [3.81, 8.7, 2.99], "O67": [2.03, 9.24, 9.63], "O68": [1.02, 8.32, 1.55], "O70": [4.86, 9.73, 8.59], "O72": [7.59, 10.08, 8.26], "O73": [8.41, 8.69, 0.64], "O76": [8.97, 5.7, 0.22], "O82": [0.51, 6.8, 9.79], "O83": [6.9, 3.03, 0.58], "O86": [7.54, 8.49, 6.35], "O92": [8.94, 0.25, 5.02], "O93": [0.55, 5.2, 2.11], "O96": [10.01, 8.41, 5.64], "O98": [9.15, 5.64, 7.4], "O99": [8.27, 6.01, 4.88], "O104": [2.83, 6.21, 2.68], "Te105": [9.1, 9.69, 6.81]}}, {"charge": "+1", "unpaired_electrons": 0, "carriers": "on or beside the defect", "lowest_of_the_charges_tried_at_fermi_levels": "above 1.89 eV", "formation_energy_in_r2scan_ev": 1.51, "correction_included_in_hse06_ev": 0.33, "bonds_of_the_added_Te": "O at 1.96, O at 1.96, O at 2.04, O at 2.17, O at 2.37, O at 2.48 Å", "unpaired_electrons_tried_in_either_method": [0, 2], "starts": {"HSE06": 1, "r²SCAN": 32}, "largest_force_ev_per_angstrom": 0.029, "relaxed_positions_of_atoms_that_moved_over_0.15_angstrom": {"Ga1": [5.95, 8.42, 4.82], "Ga5": [5.79, 9.84, 7.37], "Ga6": [1.06, 9.75, 0.39], "Ga10": [7.85, 6.46, 6.33], "Ga17": [5.18, 0.53, 9.82], "Ga19": [9.59, 4.18, 1.77], "Ga23": [0.84, 8.13, 8.58], "Ga25": [8.21, 9.96, 9.79], "Ga35": [10.18, 1.06, 3.62], "Ga41": [3.77, 8.67, 9.95], "O44": [-0.43, 0.11, 0.06], "O45": [7.58, 6.64, 9.05], "O52": [3.83, 1.79, 10.0], "O64": [9.76, 8.88, 8.33], "O67": [1.93, 9.11, 9.72], "O70": [4.49, 9.87, 8.67], "O72": [7.24, 9.48, 8.37], "O73": [8.41, 8.66, 0.61], "O86": [7.51, 8.21, 5.83], "O92": [9.01, 0.49, 4.93], "O96": [10.03, 8.4, 5.67], "O99": [8.29, 5.72, 4.67], "Te105": [9.08, 9.75, 6.72]}}, {"charge": "0", "unpaired_electrons": 1, "carriers": "on or beside the defect", "formation_energy_in_r2scan_ev": 4.74, "bonds_of_the_added_Te": "O at 2.03, O at 2.03, O at 2.19, O at 2.31, O at 2.47 Å", "atoms_with_most_spin": [{"atom": "Te105", "spin": 0.56}, {"atom": "O96", "spin": 0.1, "from_the_added_atom_angstrom": 2.5, "bonds": "Ga at 1.84, Ga at 1.90, Te at 2.47 Å"}], "unpaired_electrons_tried_in_either_method": [1], "starts": {"HSE06": 1, "r²SCAN": 19}, "largest_force_ev_per_angstrom": 0.021, "relaxed_positions_of_atoms_that_moved_over_0.15_angstrom": {"Ga5": [5.98, 9.56, 7.24], "Ga7": [9.42, 9.14, 2.18], "Ga19": [9.59, 4.21, 1.83], "Ga23": [0.79, 8.19, 8.57], "Ga25": [8.31, 10.02, 9.89], "Ga41": [3.82, 8.66, 9.88], "O42": [0.57, 0.0, 6.81], "O44": [-0.39, 0.22, 0.25], "O50": [9.65, 3.11, 3.64], "O53": [7.09, 0.75, 10.45], "O64": [9.89, 9.2, 8.58], "O67": [1.98, 9.1, 9.72], "O70": [4.68, 9.76, 8.6], "O72": [7.36, 9.66, 8.41], "O73": [8.39, 8.7, 0.67], "O92": [9.02, 0.62, 4.98], "Te105": [9.1, 10.15, 6.97]}}]}